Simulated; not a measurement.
{"formula": "FeNi4", "space_group": "Immm", "property": "Bader charges", "method": {"name": "r²SCAN, with Bader's analysis of the density", "program": "our DFT code", "known_error": "In our tests on over 100 crystals, our DFT code's and VASP's mean charges of an element differed by 0.01 e in the median, and by about 0.3 e at most, in perchlorates, where our DFT code's match a calculation with all the electrons."}, "notes": ["Sites are numbered by element in the order of the structure's list, and are given only where an element's atoms differ by 0.05 e or more.", "A Bader charge is not an oxidation state: in a salt it's usually smaller, and in an alloy it also counts how the atoms share the space.", "Our own script averages the atoms' charges, and gives any maximum of the density on a bond between two like atoms of a non-metal or metalloid to those atoms.", "Electrons between the atoms, as in an electride, count as an atom's unless the density has a maximum there.", "The remaining notes are on the crystal's structure and ground state.", "Another structure of this formula, one from Alexandria in space group I4/m, lies 8 meV per atom below the crystal.", "r²SCAN puts the magnetic metals Cr, Fe and Co too low in energy beside many of their compounds, so one that has been made can seem unstable, most of all where that element is among its competing phases.", "r²SCAN can give a metal moments that are too large, or that the real one lacks, and can choose the wrong order."], "values": {"mean_charges_e": {"Fe": 0.41, "Ni": -0.1}, "charges_of_unlike_sites_e": {"Ni1": -0.04, "Ni2": -0.17}, "mean_basin_volumes_Å3": {"Fe": 10.3, "Ni": 10.9}}, "structure": {"cell": {"a": 2.477, "b": 3.497, "c": 12.428}, "sites": [["Fe", "2a", 0, 0, 0], ["Ni", "4i", 0, 0, 0.2015], ["Ni", "4i", 0, 0, 0.3988]], "relaxed_in": "r²SCAN", "starting_structure": "a calculated one from the Alexandria database"}, "ground_state": {"method": "r²SCAN", "program": "our DFT code", "energy_above_hull_meV_per_atom": 52, "magnetic_order": "ferromagnetic"}, "run_times": {"this_property": ["Our DFT code, r²SCAN single point with Bader charges (5 atoms, 1,620 k-points, spin-polarised): 83 s on 4 vCPUs (AMD EPYC)."]}}